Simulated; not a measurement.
{"formula": "ZnFe2O4", "space_group": "Fd-3m", "property": "a calculation that gave no result", "of": "relaxed structure and ground state", "method": {"name": "r²SCAN", "program": "ABINIT 10.8.3", "in_general": "The crystal is relaxed with density functional theory in ABINIT, a plane-wave PAW code, using r²SCAN, a meta-GGA functional, with spin. DFT starts from a learned potential's guess (PET-MAD or PET-OMat) where that lies near the starting structure, and from the starting structure too where the guess goes far. A few collinear magnetic orders are tried wherever a moment survives, and the relaxation keeps the starting symmetry unless such an order lowers it. All this is at 0 K, for perfectly ordered crystals, without zero-point energy, spin–orbit coupling, a Hubbard U or long-range dispersion forces. ABINIT's PAW files are the JTH set, which was made with PBE. In our tests ABINIT's formation energies differed from those of another code, our DFT code, by 7 meV per atom in the median, but by 40 to 70 in some oxides, oxysalts, nitrides and fluorides."}, "notes": ["Its times may leave out other runs that it had begun."], "structure": {"relaxed_in": null, "starting_structure": "a measured one from the Crystallography Open Database", "before_relaxation": {"space_group": "Fd-3m", "origin_choice": 2, "cell": {"a": 8.441}, "sites": [["Zn", "8a", 0.125, 0.125, 0.125], ["Fe", "16d", 0.5, 0.5, 0.5], ["O", "32e", 0.2605, 0.2605, 0.2605]]}}, "notes_on_the_results": {"notes": ["It stopped with an error."]}, "run_times": {"this_calculation": ["ABINIT, r²SCAN single point, 11 runs: from 96 s (14 atoms, 4×4×4 k-mesh, light settings) to 32 min (28 atoms, 32 k-points, spin-polarised, light settings) on 16 vCPUs, summing to 2.3 h.", "The learned potential PET-OMat, finite-difference Hessian to precondition DFT's relaxation, 4 runs: from 10 s (14 atoms) to 13 s (28 atoms) on 4 vCPUs (AMD EPYC), summing to 47 s.", "ABINIT, r²SCAN relaxation, 4 runs: from 2.3 min (14 atoms, 6×6×6 k-mesh, 1 step) to 40 min (28 atoms, 3×3×3 k-mesh, spin-polarised, 3 steps) on 16 vCPUs (AMD EPYC), summing to 65 min.", "ABINIT, r²SCAN single point with band energies, unfinished (28 atoms, 64 k-points, spin-polarised): 21 min on 16 vCPUs (AMD EPYC).", "Together these used 60 vCPU-hours."]}}